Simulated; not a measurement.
{"formula": "CoAs3", "space_group": "Im-3", "property": "point defect", "of": {"defect": "Ge on As's site"}, "method": {"name": "HSE06 supercell at one k-point, with the atoms held where r²SCAN left them after a search in PBEsol, and corrected for its size", "program": "VASP 6.6.1, with our DFT code for the band gap and the permittivities, and pydefect 0.10.1 for the correction"}, "notes": ["Charges from +1 to −1 were calculated, in a supercell of 64 atoms whose images lie 11.6 Å apart. There, at one mean-value k-point, away from Γ, VASP relaxed eight defect structures with PBEsol, and then, with r²SCAN, the best at each charge that the defect held. A relaxation stops, often at its first step in the second functional, once it is predicted to gain under 4 meV more in the first or 8 meV in the second, and that gain is counted. One that runs out of steps may have up to 50 meV left. The size correction (after Kumagai and Oba) uses a static permittivity of 24, from our DFT code's perturbation theory with r²SCAN. That functional gives this crystal a direct gap of only 0.18 eV, so the permittivity is a rough one, from a coarse k-mesh that avoids the points of high symmetry.", "This method can miss carriers that trap themselves on low-spin Co in its oxides, so it may miss one on Co here, and a shallow level may in truth be deep.", "A shallow level's depth isn't the hybrid's own, since the model takes its mass and permittivity from the study in r²SCAN. HSE06 may make the gap of a non-magnetic compound of Co far too wide, as it does pyrite's by over 1 eV, so levels may lie nearer one edge or both than is given."], "caution": "Some of these results are doubtful; see the notes after them.", "structure": {"cell": {"a": 8.2}, "sites": [["Co", "8c", 0.25, 0.25, 0.25], ["As", "24g", 0, 0.1507, 0.3417]], "relaxed_in": "r²SCAN", "starting_structure": "a measured one from the Crystallography Open Database"}, "values": {"host_band_gap_eV": 0.61, "stable_charges": [0, -1], "transition_levels": [{"charges": "0/-1", "above_valence_band_eV": 0.0, "below_conduction_band_eV": 0.61, "kind": "shallow acceptor"}]}, "ground_state": {"method": "r²SCAN", "program": "our DFT code", "energy_above_hull_meV_per_atom": 0, "magnetic_order": "none"}, "notes_on_the_results": {"notes": ["VASP then ran HSE06 on two of the defect's structures and on the perfect cell, with the atoms held. Those are the states that were stable in r²SCAN or might become so, and the hybrid hasn't tested any other charge. The valence-band top is the perfect cell's highest level, moved by r²SCAN's step from its k-point to the true top, and the gap of 0.6 eV is HSE06's by our DFT code.", "As the Fermi level rises through the gap, the defect's charge goes from 0 to −1. (0/−1) is shallow: no deeper state of its hole was found, and a hydrogen-like model with a calculated band mass of 0.1 free-electron masses binds it by under 0.01 eV. No positive state was found to be stable in the gap.", "Counting from the valence-band top, the study from r²SCAN's energies, in the same gap, has (0/−1) shallow, under 0.01 eV from the valence-band top by a hydrogen-like model.", "At a charge of −1, it has 2 Co at 2.35 Å and 2 As at 2.48 to 2.59 Å, where As had 2 Co at 2.33 Å and 2 As at 2.47 to 2.60 Å.", "In HSE06 some of the charge is in a band at a charge of 0, so that state is left out.", "These further numbers aren't settled. A state at a charge of 0 isn't counted, since some of the charge is in a band. If it is counted, then by HSE06's own states, at 0 and −1, (0/−1) lies 0.76 eV inside the valence band. The energy of so spread a hole depends on the cell. At its one k-point, the perfect crystal's highest filled level lies 0.98 eV below the valence-band top, and the hole gains up to 0.12 eV by exchange with itself.", "With so narrow a gap in r²SCAN the bands are far from parabolic, so the band mass is rough, and so is a shallow level's depth. Only the nearest neighbours are listed, so longer bonds may be left out.", "The remaining notes are on the crystal's structure and ground state.", "In r²SCAN, a gap as narrow as this crystal's is often half the real one, or less."], "on_the_method": {"known_error": "Only two deep acceptors' levels were checked, which were 0.06 and 0.13 eV deeper than measured."}}, "run_times": {"this_property": ["Our DFT code, r²SCAN single point (16 atoms, 32 k-points): 14 s on 4 vCPUs (Intel Xeon Platinum 8175M).", "Our DFT code, HSE06 single point with band energies, 2 runs (16 atoms, 4×4×4 k-mesh): 55 s (bands at 2 k-points) and 2.3 min (bands at 1 k-point) on 16 vCPUs.", "Our DFT code, r²SCAN single point with band energies (16 atoms, 4×4×4 k-mesh, bands at 4 k-points): 8 s on 4 vCPUs (Intel Xeon 6975P-C).", "Our DFT code, r²SCAN DFPT permittivity and Born charges with their ground state (16 atoms, 3×3×3 k-mesh): 26 min on 4 vCPUs (Intel Xeon 6975P-C).", "Our DFT code, r²SCAN DFPT Γ-point phonons with their ground state (16 atoms, 3×3×3 k-mesh): 93 min on 4 vCPUs (Intel Xeon Platinum 8124M).", "pydefect, finite-size charge corrections, 8 runs: 2 to 3 s each on 4 vCPUs, summing to 19 s.", "Its runs, timed or not, include those on the perfect crystal, and the semilocal search for the defect's structures."]}}